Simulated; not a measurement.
{"material": "Ta₂AlC on c-BN(110)", "family": "contacts to nitride semiconductors", "design": {"semiconductor": "c-BN", "face": "(110)", "contact": "Ta2AlC"}, "name": "Ta₂AlC on c-BN(110)", "semiconductor": "c-BN", "semiconductor_face": "(110)", "contact": "Ta2AlC", "contact_structure": "MAX phase", "contact_space_group": "P6_3/mmc", "spin": "none, so any magnetic order is left out", "terminating_element": null, "segregated_element": null, "method": "Periodic cells of alternating semiconductor and contact, each with two interfaces and its own orientation of the contact, which takes the strain. The learned potential PET-MAD chose each cell's endings and arrangement. Our DFT code then relaxed all but the semiconductor's middle in r²SCAN (PAW, 480 eV). A barrier joins r²SCAN's Fermi level to the bulk's HSE06 band edges through the electrostatic potential in that middle, with spin–orbit coupling in the valence edge. It and the interface energy are means of the cell's two interfaces. The interface energy is against the bulk semiconductor and the strained contact, whose strain energy is the learned potential's, at the chemical potentials given, which are in the middle of any range that is left free, and against the pure element for any added atoms. That with no reservoir has each cell at the potentials that favour it least, of those that the two crystals allow. A relaxation has settled once its forces are under 0.12 eV/Å and the next step promises under 0.03 eV, or once they are under 0.35 eV/Å and two steps have gained under 0.03 eV.", "check_against_measurements": {"summary": "This method failed its comparison with measurements on such contacts. Against published electron barriers of 13 contacts on GaN and AlN, it was 1.16 eV off (root mean square), though studies of n-type and p-type layers differ by more than that among themselves. Within one study, the difference between two contacts was 1.00 eV off, which is worse than the 0.42 eV of predicting none. AlGaN₂, BN, most compounds and interface energies are unchecked. That comparison came before the search was made to favour stoichiometric faces, and a rerun of most of its cases was still worse than predicting none. The calculated gaps of GaN and AlN are 3.15 and 5.61 eV, against a measured 3.43 (Liu et al., MRS Proceedings) and 6.02 (Physical Review B 82, 075208, 2010). So these values are this method's, and aren't known to be a real contact's.", "properties": {}}, "notes": ["with one cell, the barrier is that of the arrangement found, and another search could give a different one", "every interface is clean and at 0 K; the search lets the outer 3 to 4 Å of each crystal mix, which for a reactive metal can take up most or all of the contact, as that may be only 11 Å thick", "the search is short and can miss the lowest arrangement, and the barriers have no image lowering or band bending", "the k-mesh is shifted to leave out the zone's centre, so states at a band's very edge aren't sampled; a negative barrier means that the Fermi level lies in the band, and its size is rough", "VASP supplied the band edges' small steps from the k-mesh to the true extrema, and the spin–orbit shift", "in choosing the cells, any more or less N than a stoichiometric face has was priced at whichever end of the semiconductor's range of chemical potentials favours it least"], "electron_barrier_eV": 3.18, "hole_barrier_eV": 2.6, "hse06_band_gap_eV": 5.78, "interface_energy_J_per_m2": 2.68, "interface_energy_with_no_reservoir_J_per_m2": 3.52, "values_are": "means over the cells", "cells_without_a_result": 0, "barrier_standard_error_eV": 0.27, "barrier_standard_error_is": "from the 0.27 eV by which such a contact's cells usually scatter", "chemical_potentials_against_the_elements_eV": {"B": -1.32, "N": -1.32, "Ta": -0.41, "Al": -0.83, "C": -0.83}, "cells": [{"contact_face": "(0001)", "contact_strains_percent": [0.7, -4.1], "area_angstrom2": 55.4, "formula": "C28Al21B96N96Ta56", "electron_barrier_eV": 3.18, "hole_barrier_eV": 2.6, "interface_energy_J_per_m2": 2.68, "k_mesh": [6, 4, 1], "largest_force_eV_per_angstrom": 0.298, "relaxation_settled": true, "thickest_mixed_layer_angstrom": 0.0, "contact_atoms": 105, "contact_atoms_over_3.6_angstrom_from_the_semiconductors": 77, "structure_from_the_learned_potential": {"lattice_angstrom": [[-5.11, 0.0, 0.0], [-2.555, -10.84, 0.0], [-1.293, 2.294, 46.96]], "species": ["Ta", "Ta", "Ta", "Ta", "Ta", "Ta", "Ta", "C", "C", "C", "C", "C", "C", "C", "Ta", "Ta", "Ta", "Ta", "Ta", "Ta", "Ta", "N", "N", "N", "B", "B", "B", "N", "B", "N", "N", "B", "B", "N", "N", "B", "B", "B", "N", "B", "N", "B", "N", "N", "B", "N", "B", "N", "B", "N", "N", "N", "N", "B", "B", "B", "B", "B", "B", "B", "N", "B", "N", "N", "B", "N", "B", "N", "N", "B", "B", "N", "B", "B", "N", "B", "N", "B", "N", "N", "N", "N", "N", "N", "N", "N", "N", "B", "B", "B", "B", "B", "B", "N", "N", "N", "N", "N", "N", "B", "B", "B", "B", "B", "B", "N", "N", "N", "N", "N", "N", "B", "B", "B", "B", "B", "B", "N", "N", "N", "N", "N", "N", "B", "B", "B", "B", "B", "B", "N", "N", "N", "N", "N", "N", "B", "B", "B", "B", "B", "B", "N", "N", "N", "N", "N", "N", "B", "B", "B", "B", "B", "B", "N", "N", "N", "B", "N", "N", "B", "B", "B", "N", "B", "B", "N", "N", "B", "B", "N", "N", "N", "N", "B", "B", "B", "B", "B", "B", "N", "N", "B", "B", "N", "B", "B", "N", "N", "N", "B", "B", "N", "N", "B", "N", "N", "B", "B", "N", "N", "B", "B", "N", "B", "N", "B", "B", "B", "N", "B", "N", "N", "N", "Ta", "Ta", "Ta", "Ta", "Ta", "Ta", "Ta", "C", "C", "C", "C", "C", "C", "C", "Ta", "Ta", "Ta", "Ta", "Ta", "Ta", "Ta", "Al", "Al", "Al", "Al", "Al", "Al", "Al", "Ta", "Ta", "Ta", "Ta", "Ta", "Ta", "Ta", "C", "C", "C", "C", "C", "C", "C", "Ta", "Ta", "Ta", "Ta", "Ta", "Ta", "Ta", "Al", "Al", "Al", "Al", "Al", "Al", "Al", "Ta", "Ta", "Ta", "Ta", "Ta", "Ta", "Ta", "C", "C", "C", "C", "C", "C", "C", "Ta", "Ta", "Ta", "Ta", "Ta", "Ta", "Ta", "Al", "Al", "Al", "Al", "Al", "Al", "Al"], "cartesian_positions_angstrom": [[-6.728, -9.281, -14.151], [-4.197, -7.722, -14.134], [-4.187, -1.547, -14.103], [-4.19, -10.85, -14.102], [-1.609, -6.18, -14.098], [-4.205, -4.636, -14.094], [-1.618, -3.104, -14.065], [-3.346, -9.28, -12.897], [-3.374, -6.209, -12.846], [-5.917, -7.718, -12.823], [-5.915, -10.813, -12.81], [-0.78, -1.535, -12.799], [-3.37, -3.109, -12.797], [-5.896, -4.642, -12.746], [-2.55, -4.715, -11.579], [-2.545, -7.766, -11.585], [-5.079, -9.216, -11.585], [-2.539, -1.561, -11.569], [-7.63, -10.795, -11.544], [-5.079, -3.065, -11.435], [-5.071, -6.183, -11.409], [-5.118, -4.537, -9.605], [-5.116, -8.119, -9.604], [-5.109, -0.901, -9.552], [-6.415, -8.959, -9.546], [-3.809, -8.95, -9.535], [-1.268, -1.786, -9.514], [-2.558, -1.0, -9.52], [-3.844, -1.792, -9.526], [-2.552, -8.089, -9.509], [-2.558, -4.558, -9.49], [-3.819, -5.373, -9.492], [-1.294, -5.364, -9.478], [-6.382, -9.949, -8.33], [-3.83, -9.951, -8.325], [-5.107, -10.84, -8.338], [-5.106, -7.229, -8.308], [-2.548, -10.831, -8.298], [-1.267, -2.741, -8.287], [-2.553, -3.613, -8.283], [-3.84, -2.742, -8.293], [-5.107, -3.626, -8.273], [-6.381, -6.337, -8.285], [-3.834, -6.335, -8.284], [-2.552, -7.212, -8.27], [-5.106, -8.136, -7.032], [-6.384, -9.038, -7.02], [-2.552, -0.894, -7.035], [-3.828, -9.042, -7.016], [-5.111, -0.897, -7.022], [-5.108, -4.525, -7.011], [-2.553, -8.131, -7.013], [-2.554, -4.516, -7.002], [-1.274, -1.803, -7.005], [-3.831, -1.804, -7.009], [-3.827, -5.422, -6.996], [-1.277, -5.421, -6.995], [-2.551, -10.835, -5.742], [-5.102, -7.223, -5.748], [-5.104, -10.838, -5.748], [-6.379, -9.94, -5.751], [-2.55, -3.61, -5.736], [-3.831, -9.94, -5.749], [-3.828, -6.325, -5.741], [-2.552, -7.227, -5.738], [-1.278, -2.706, -5.74], [-5.108, -3.604, -5.736], [-6.382, -6.327, -5.738], [-3.827, -2.712, -5.745], [-3.831, -5.417, -4.47], [-6.382, -9.033, -4.472], [-5.107, -8.13, -4.481], [-1.275, -1.803, -4.467], [-3.832, -9.034, -4.473], [-5.108, -0.908, -4.47], [-1.275, -5.419, -4.466], [-2.554, -0.906, -4.476], [-3.829, -1.806, -4.474], [-2.552, -4.517, -4.471], [-5.11, -4.519, -4.471], [-2.553, -8.135, -4.472], [-1.278, -2.71, -3.194], [-3.832, -9.936, -3.194], [-3.832, -2.71, -3.194], [-6.387, -9.936, -3.194], [-6.387, -6.323, -3.194], [-3.832, -6.323, -3.194], [0.0, 0.0, -3.194], [-2.555, -7.227, -3.194], [-2.555, 0.0, -3.194], [-5.11, -7.227, -3.194], [-5.11, -3.613, -3.194], [-2.555, -3.613, -3.194], [-5.11, -0.903, -1.916], [-2.555, -8.13, -1.916], [-2.555, -0.903, -1.916], [-5.11, -8.13, -1.916], [-5.11, -4.517, -1.916], [-2.555, -4.517, -1.916], [-6.387, -9.033, -1.916], [-1.278, -5.42, -1.916], [-3.832, -9.033, -1.916], [-3.832, -5.42, -1.916], [-3.832, -1.807, -1.916], [-1.278, -1.807, -1.916], [-6.387, -9.936, -0.639], [-6.387, -6.323, -0.639], [-3.832, -9.936, -0.639], [-3.832, -6.323, -0.639], [-3.832, -2.71, -0.639], [-1.278, -2.71, -0.639], [-5.11, -7.227, -0.639], [-5.11, -3.613, -0.639], [-2.555, -7.227, -0.639], [-2.555, -3.613, -0.639], [-2.555, 0.0, -0.639], [0.0, 0.0, -0.639], [-5.11, -8.13, 0.639], [-5.11, -4.517, 0.639], [-2.555, -8.13, 0.639], [-2.555, -4.517, 0.639], [-2.555, -0.903, 0.639], [-5.11, -0.903, 0.639], [-3.832, -5.42, 0.639], [-3.832, -1.807, 0.639], [-1.278, -5.42, 0.639], [-1.278, -1.807, 0.639], [-3.832, -9.033, 0.639], [-6.387, -9.033, 0.639], [-3.832, -6.323, 1.916], [-3.832, -2.71, 1.916], [-6.387, -6.323, 1.916], [-1.278, -2.71, 1.916], [-3.832, -9.936, 1.916], [-6.387, -9.936, 1.916], [-2.555, -3.613, 1.916], [-2.555, 0.0, 1.916], [-5.11, -3.613, 1.916], [0.0, 0.0, 1.916], [-2.555, -7.227, 1.916], [-5.11, -7.227, 1.916], [-2.555, -4.517, 3.194], [-2.555, -0.903, 3.194], [-5.11, -4.517, 3.194], [-5.11, -0.903, 3.194], [-2.555, -8.13, 3.194], [-5.11, -8.13, 3.194], [-1.278, -1.807, 3.194], [-3.832, -9.033, 3.194], [-3.832, -1.807, 3.194], [-6.387, -9.033, 3.194], [-1.278, -5.42, 3.194], [-3.832, -5.42, 3.194], [-3.834, -2.719, 4.472], [-3.838, -6.321, 4.468], [-3.837, -9.94, 4.473], [-5.114, -10.837, 4.472], [-6.39, -9.935, 4.472], [-1.277, -2.72, 4.468], [-2.562, -7.223, 4.472], [-2.556, -10.837, 4.472], [-5.112, -3.618, 4.475], [-6.39, -6.322, 4.479], [-2.552, -3.613, 4.465], [-5.11, -7.226, 4.473], [-2.555, -0.904, 5.74], [-5.109, -0.907, 5.742], [-3.828, -1.806, 5.739], [-3.831, -9.022, 5.741], [-5.113, -8.125, 5.746], [-2.552, -8.122, 5.748], [-2.548, -4.513, 5.749], [-5.111, -4.521, 5.752], [-1.278, -1.806, 5.735], [-6.386, -9.029, 5.746], [-3.829, -5.414, 5.738], [-1.274, -5.421, 5.757], [-2.556, -10.839, 6.998], [-5.109, -10.841, 6.995], [-6.389, -9.943, 7.009], [-3.837, -2.709, 7.013], [-2.552, -7.224, 7.017], [-5.114, -7.229, 7.015], [-3.834, -9.94, 7.024], [-5.112, -3.615, 7.015], [-2.557, -3.608, 7.018], [-6.388, -6.325, 7.03], [-3.835, -6.315, 7.023], [-1.278, -2.708, 7.033], [-3.832, -1.794, 8.272], [-3.83, -9.041, 8.284], [-5.112, -0.916, 8.282], [-2.553, -0.916, 8.286], [-6.386, -9.036, 8.29], [-2.564, -8.161, 8.301], [-5.1, -8.163, 8.302], [-3.825, -5.409, 8.305], [-1.277, -1.798, 8.301], [-5.11, -4.526, 8.324], [-2.549, -4.521, 8.323], [-1.278, -5.424, 8.322], [-5.128, -10.776, 9.474], [-6.394, -9.98, 9.495], [-7.65, -10.793, 9.488], [-3.828, -2.686, 9.499], [-5.095, -7.195, 9.523], [-2.564, -7.201, 9.528], [-5.088, -3.531, 9.534], [-6.388, -6.399, 9.526], [-2.57, -3.532, 9.536], [-3.826, -6.314, 9.546], [-1.274, -2.688, 9.597], [-3.836, -9.963, 9.609], [-1.241, -0.787, 11.395], [-3.802, -8.52, 11.445], [-3.804, -5.412, 11.545], [-1.248, -3.823, 11.57], [-6.374, -7.007, 11.566], [-3.829, -2.376, 11.578], [-6.388, -10.16, 11.582], [-4.624, -10.092, 12.748], [-2.086, -5.42, 12.804], [-2.093, -8.554, 12.8], [-2.088, -2.328, 12.809], [-4.618, -6.986, 12.806], [-4.656, -0.819, 12.84], [-4.63, -3.891, 12.89], [-5.453, -8.554, 14.069], [-2.932, -10.089, 14.094], [-2.888, -0.794, 14.094], [-5.474, -5.459, 14.103], [-2.912, -6.995, 14.107], [-5.482, -2.333, 14.129], [-2.9, -3.89, 14.144], [-1.168, -3.906, 16.385], [-3.726, -2.331, 16.376], [-1.185, -0.788, 16.382], [-6.279, -7.012, 16.374], [-3.729, -5.455, 16.375], [-6.285, -10.089, 16.366], [-3.736, -8.545, 16.371], [-2.914, -3.893, 18.64], [-5.469, -2.343, 18.644], [-2.915, -0.794, 18.646], [-2.913, -6.991, 18.642], [-5.468, -5.444, 18.644], [-2.913, -10.085, 18.644], [-5.469, -8.54, 18.645], [-2.077, -5.443, 19.923], [-4.631, -3.894, 19.923], [-2.076, -2.346, 19.924], [-2.076, -8.54, 19.925], [-4.63, -6.992, 19.925], [-4.632, -0.796, 19.926], [-4.63, -10.088, 19.926], [-1.24, -3.893, 21.206], [-3.795, -2.344, 21.207], [-1.24, -0.795, 21.209], [-6.349, -6.989, 21.208], [-3.794, -5.44, 21.207], [-6.35, -10.086, 21.209], [-3.794, -8.537, 21.209], [-2.977, -3.899, 23.481], [-5.532, -2.351, 23.48], [-2.977, -0.802, 23.481], [-2.976, -6.995, 23.482], [-5.532, -5.448, 23.481], [-2.977, -10.092, 23.481], [-5.532, -8.543, 23.482], [-1.246, -3.896, 25.751], [-3.8, -2.347, 25.751], [-1.245, -0.798, 25.75], [-6.355, -6.993, 25.754], [-3.8, -5.445, 25.753], [-6.355, -10.09, 25.752], [-3.8, -8.541, 25.752], [-2.08, -5.446, 27.034], [-4.635, -3.896, 27.031], [-2.079, -2.348, 27.03], [-2.08, -8.542, 27.034], [-4.634, -6.994, 27.034], [-4.634, -0.8, 27.031], [-4.634, -10.092, 27.032], [-2.918, -3.894, 28.313], [-5.472, -2.346, 28.316], [-2.917, -0.801, 28.314], [-2.917, -6.994, 28.321], [-5.472, -5.444, 28.316], [-2.916, -10.093, 28.317], [-5.471, -8.545, 28.315], [-1.192, -3.883, 30.576], [-3.737, -2.344, 30.592], [-1.191, -0.802, 30.59], [-6.284, -7.007, 30.572], [-3.731, -5.428, 30.581], [-6.287, -10.112, 30.587], [-3.736, -8.558, 30.584]]}, "structure_relaxed_in_r2scan": {"lattice_angstrom": [[-5.11, 0.0, 0.0], [-2.555, -10.84, 0.0], [-1.278, 2.315, 46.818]], "species": ["Ta", "Ta", "Ta", "Ta", "Ta", "Ta", "Ta", "C", "C", "C", "C", "C", "C", "C", "Ta", "Ta", "Ta", "Ta", "Ta", "Ta", "Ta", "N", "N", "N", "B", "B", "B", "N", "B", "N", "N", "B", "B", "N", "N", "B", "B", "B", "N", "B", "N", "B", "N", "N", "B", "N", "B", "N", "B", "N", "N", "N", "N", "B", "B", "B", "B", "B", "B", "B", "N", "B", "N", "N", "B", "N", "B", "N", "N", "B", "B", "N", "B", "B", "N", "B", "N", "B", "N", "N", "N", "N", "N", "N", "N", "N", "N", "B", "B", "B", "B", "B", "B", "N", "N", "N", "N", "N", "N", "B", "B", "B", "B", "B", "B", "N", "N", "N", "N", "N", "N", "B", "B", "B", "B", "B", "B", "N", "N", "N", "N", "N", "N", "B", "B", "B", "B", "B", "B", "N", "N", "N", "N", "N", "N", "B", "B", "B", "B", "B", "B", "N", "N", "N", "N", "N", "N", "B", "B", "B", "B", "B", "B", "N", "N", "N", "B", "N", "N", "B", "B", "B", "N", "B", "B", "N", "N", "B", "B", "N", "N", "N", "N", "B", "B", "B", "B", "B", "B", "N", "N", "B", "B", "N", "B", "B", "N", "N", "N", "B", "B", "N", "N", "B", "N", "N", "B", "B", "N", "N", "B", "B", "N", "B", "N", "B", "B", "B", "N", "B", "N", "N", "N", "Ta", "Ta", "Ta", "Ta", "Ta", "Ta", "Ta", "C", "C", "C", "C", "C", "C", "C", "Ta", "Ta", "Ta", "Ta", "Ta", "Ta", "Ta", "Al", "Al", "Al", "Al", "Al", "Al", "Al", "Ta", "Ta", "Ta", "Ta", "Ta", "Ta", "Ta", "C", "C", "C", "C", "C", "C", "C", "Ta", "Ta", "Ta", "Ta", "Ta", "Ta", "Ta", "Al", "Al", "Al", "Al", "Al", "Al", "Al", "Ta", "Ta", "Ta", "Ta", "Ta", "Ta", "Ta", "C", "C", "C", "C", "C", "C", "C", "Ta", "Ta", "Ta", "Ta", "Ta", "Ta", "Ta", "Al", "Al", "Al", "Al", "Al", "Al", "Al"], "cartesian_positions_angstrom": [[-6.734, -9.308, -14.108], [-4.201, -7.756, -14.113], [-4.179, -1.56, -14.101], [-4.194, -10.861, -14.095], [-1.618, -6.212, -14.098], [-4.203, -4.673, -14.106], [-1.622, -3.118, -14.083], [-3.329, -9.3, -12.866], [-3.35, -6.224, -12.845], [-5.929, -7.744, -12.784], [-5.931, -10.838, -12.77], [-0.774, -1.557, -12.826], [-3.364, -3.129, -12.836], [-5.915, -4.682, -12.778], [-2.557, -4.702, -11.595], [-2.557, -7.765, -11.56], [-5.045, -9.256, -11.558], [-2.522, -1.59, -11.582], [-7.662, -10.83, -11.541], [-5.069, -3.112, -11.518], [-5.044, -6.178, -11.431], [-5.121, -4.569, -9.633], [-5.12, -8.143, -9.611], [-5.11, -0.859, -9.51], [-6.424, -8.964, -9.514], [-3.785, -8.971, -9.533], [-1.245, -1.749, -9.541], [-2.564, -0.959, -9.541], [-3.873, -1.762, -9.554], [-2.547, -8.109, -9.477], [-2.552, -4.555, -9.489], [-3.802, -5.384, -9.506], [-1.306, -5.363, -9.475], [-6.384, -9.936, -8.312], [-3.837, -9.928, -8.314], [-5.108, -10.83, -8.339], [-5.108, -7.22, -8.309], [-2.559, -10.812, -8.296], [-1.268, -2.73, -8.313], [-2.56, -3.592, -8.312], [-3.847, -2.729, -8.316], [-5.11, -3.611, -8.302], [-6.38, -6.331, -8.29], [-3.836, -6.336, -8.291], [-2.552, -7.204, -8.276], [-5.107, -8.128, -7.031], [-6.386, -9.023, -7.026], [-2.556, -0.9, -7.038], [-3.832, -9.028, -7.028], [-5.109, -0.892, -7.019], [-5.111, -4.517, -7.028], [-2.556, -8.125, -7.008], [-2.556, -4.51, -7.016], [-1.274, -1.798, -7.031], [-3.836, -1.799, -7.033], [-3.832, -5.411, -7.017], [-1.28, -5.408, -7.01], [-2.557, -10.84, -5.744], [-5.11, -7.224, -5.746], [-5.109, -10.839, -5.754], [-6.387, -9.935, -5.758], [-2.557, -3.61, -5.746], [-3.834, -9.933, -5.757], [-3.831, -6.322, -5.749], [-2.553, -7.229, -5.738], [-1.278, -2.71, -5.754], [-5.108, -3.605, -5.748], [-6.387, -6.321, -5.748], [-3.832, -2.705, -5.754], [-3.832, -5.42, -4.47], [-6.389, -9.036, -4.473], [-5.108, -8.134, -4.472], [-1.278, -1.807, -4.474], [-3.831, -9.04, -4.473], [-5.109, -0.904, -4.467], [-1.277, -5.42, -4.469], [-2.556, -0.904, -4.474], [-3.833, -1.808, -4.472], [-2.554, -4.514, -4.468], [-5.11, -4.514, -4.473], [-2.557, -8.131, -4.466], [-1.278, -2.71, -3.194], [-3.832, -9.936, -3.194], [-3.832, -2.71, -3.194], [-6.387, -9.936, -3.194], [-6.387, -6.323, -3.194], [-3.832, -6.323, -3.194], [0.0, 0.0, -3.194], [-2.555, -7.227, -3.194], [-2.555, 0.0, -3.194], [-5.11, -7.227, -3.194], [-5.11, -3.613, -3.194], [-2.555, -3.613, -3.194], [-5.11, -0.903, -1.916], [-2.555, -8.13, -1.916], [-2.555, -0.903, -1.916], [-5.11, -8.13, -1.916], [-5.11, -4.517, -1.916], [-2.555, -4.517, -1.916], [-6.387, -9.033, -1.916], [-1.278, -5.42, -1.916], [-3.832, -9.033, -1.916], [-3.832, -5.42, -1.916], [-3.832, -1.807, -1.916], [-1.278, -1.807, -1.916], [-6.387, -9.936, -0.639], [-6.387, -6.323, -0.639], [-3.832, -9.936, -0.639], [-3.832, -6.323, -0.639], [-3.832, -2.71, -0.639], [-1.278, -2.71, -0.639], [-5.11, -7.227, -0.639], [-5.11, -3.613, -0.639], [-2.555, -7.227, -0.639], [-2.555, -3.613, -0.639], [-2.555, 0.0, -0.639], [0.0, 0.0, -0.639], [-5.11, -8.13, 0.639], [-5.11, -4.517, 0.639], [-2.555, -8.13, 0.639], [-2.555, -4.517, 0.639], [-2.555, -0.903, 0.639], [-5.11, -0.903, 0.639], [-3.832, -5.42, 0.639], [-3.832, -1.807, 0.639], [-1.278, -5.42, 0.639], [-1.278, -1.807, 0.639], [-3.832, -9.033, 0.639], [-6.387, -9.033, 0.639], [-3.832, -6.323, 1.916], [-3.832, -2.71, 1.916], [-6.387, -6.323, 1.916], [-1.278, -2.71, 1.916], [-3.832, -9.936, 1.916], [-6.387, -9.936, 1.916], [-2.555, -3.613, 1.916], [-2.555, 0.0, 1.916], [-5.11, -3.613, 1.916], [0.0, 0.0, 1.916], [-2.555, -7.227, 1.916], [-5.11, -7.227, 1.916], [-2.555, -4.517, 3.194], [-2.555, -0.903, 3.194], [-5.11, -4.517, 3.194], [-5.11, -0.903, 3.194], [-2.555, -8.13, 3.194], [-5.11, -8.13, 3.194], [-1.278, -1.807, 3.194], [-3.832, -9.033, 3.194], [-3.832, -1.807, 3.194], [-6.387, -9.033, 3.194], [-1.278, -5.42, 3.194], [-3.832, -5.42, 3.194], [-3.833, -2.708, 4.467], [-3.833, -6.319, 4.47], [-3.831, -9.933, 4.473], [-5.109, -10.836, 4.467], [-6.387, -9.933, 4.47], [-1.274, -2.71, 4.474], [-2.555, -7.224, 4.471], [-2.554, -10.838, 4.468], [-5.108, -3.614, 4.469], [-6.387, -6.321, 4.475], [-2.554, -3.611, 4.469], [-5.109, -7.225, 4.471], [-2.554, -0.9, 5.744], [-5.112, -0.899, 5.746], [-3.833, -1.805, 5.738], [-3.832, -9.024, 5.748], [-5.11, -8.126, 5.751], [-2.556, -8.123, 5.753], [-2.552, -4.512, 5.75], [-5.113, -4.513, 5.75], [-1.278, -1.803, 5.748], [-6.389, -9.027, 5.747], [-3.833, -5.416, 5.747], [-1.278, -5.42, 5.756], [-2.554, -10.834, 7.017], [-5.112, -10.831, 7.01], [-6.388, -9.931, 7.014], [-3.835, -2.705, 7.006], [-2.559, -7.221, 7.035], [-5.109, -7.222, 7.032], [-3.833, -9.939, 7.027], [-5.111, -3.611, 7.026], [-2.555, -3.605, 7.023], [-6.389, -6.322, 7.038], [-3.834, -6.316, 7.015], [-1.276, -2.708, 7.032], [-3.833, -1.785, 8.276], [-3.834, -9.032, 8.302], [-5.116, -0.915, 8.293], [-2.547, -0.914, 8.292], [-6.39, -9.014, 8.313], [-2.569, -8.151, 8.319], [-5.099, -8.149, 8.316], [-3.834, -5.395, 8.292], [-1.275, -1.802, 8.311], [-5.114, -4.513, 8.314], [-2.55, -4.516, 8.312], [-1.277, -5.414, 8.34], [-5.139, -10.785, 9.476], [-6.385, -9.977, 9.492], [-7.634, -10.806, 9.51], [-3.826, -2.689, 9.478], [-5.076, -7.17, 9.545], [-2.596, -7.181, 9.556], [-5.063, -3.552, 9.532], [-6.396, -6.38, 9.545], [-2.591, -3.542, 9.513], [-3.833, -6.278, 9.509], [-1.287, -2.723, 9.615], [-3.843, -9.992, 9.634], [-1.212, -0.77, 11.433], [-3.794, -8.543, 11.522], [-3.83, -5.422, 11.546], [-1.212, -3.845, 11.56], [-6.353, -7.02, 11.586], [-3.835, -2.357, 11.562], [-6.389, -10.134, 11.599], [-4.638, -10.114, 12.782], [-2.098, -5.429, 12.774], [-2.087, -8.56, 12.839], [-2.096, -2.335, 12.789], [-4.606, -6.988, 12.833], [-4.628, -0.815, 12.848], [-4.607, -3.893, 12.87], [-5.455, -8.55, 14.088], [-2.926, -10.104, 14.11], [-2.896, -0.804, 14.102], [-5.472, -5.451, 14.101], [-2.901, -6.991, 14.106], [-5.478, -2.348, 14.117], [-2.902, -3.898, 14.113], [-1.162, -3.905, 16.365], [-3.724, -2.346, 16.361], [-1.168, -0.804, 16.366], [-6.265, -6.997, 16.358], [-3.728, -5.447, 16.359], [-6.27, -10.095, 16.358], [-3.722, -8.55, 16.359], [-2.916, -3.899, 18.608], [-5.472, -2.351, 18.612], [-2.916, -0.802, 18.61], [-2.914, -6.996, 18.607], [-5.469, -5.447, 18.613], [-2.916, -10.094, 18.611], [-5.469, -8.544, 18.61], [-2.081, -5.449, 19.886], [-4.636, -3.9, 19.887], [-2.081, -2.351, 19.887], [-2.08, -8.546, 19.885], [-4.635, -6.998, 19.886], [-4.636, -0.803, 19.888], [-4.635, -10.094, 19.887], [-1.246, -3.903, 21.164], [-3.8, -2.354, 21.164], [-1.246, -0.805, 21.164], [-6.356, -7.0, 21.162], [-3.8, -5.45, 21.163], [-6.356, -10.096, 21.162], [-3.8, -8.547, 21.164], [-2.995, -3.901, 23.413], [-5.55, -2.352, 23.413], [-2.995, -0.803, 23.412], [-2.994, -6.998, 23.412], [-5.551, -5.45, 23.412], [-2.994, -10.093, 23.413], [-5.55, -8.547, 23.413], [-1.246, -3.901, 25.661], [-3.8, -2.352, 25.662], [-1.245, -0.802, 25.662], [-6.356, -6.999, 25.661], [-3.8, -5.45, 25.661], [-6.355, -10.095, 25.662], [-3.8, -8.546, 25.662], [-2.081, -5.447, 26.938], [-4.636, -3.898, 26.937], [-2.08, -2.35, 26.938], [-2.081, -8.545, 26.939], [-4.635, -6.996, 26.938], [-4.635, -0.802, 26.94], [-4.634, -10.094, 26.939], [-2.916, -3.898, 28.214], [-5.47, -2.35, 28.214], [-2.914, -0.799, 28.215], [-2.916, -6.995, 28.216], [-5.472, -5.446, 28.212], [-2.914, -10.092, 28.217], [-5.469, -8.542, 28.212], [-1.168, -3.899, 30.458], [-3.715, -2.349, 30.466], [-1.167, -0.804, 30.464], [-6.27, -6.999, 30.459], [-3.723, -5.44, 30.462], [-6.264, -10.091, 30.466], [-3.727, -8.541, 30.465]]}}], "notes_on_the_results": {"notes": ["the search could add or remove atoms at the chemical potentials given, as if from a reservoir, and the interface energy includes what that gained; had the two crystals been their only source, with pure elements left over, the same cells would give 3.52 J/m², or less if those elements reacted in turn"]}, "run_times": ["structure search with the learned potential PET-MAD, 2 runs (183 to 297 atoms): 1,557 to 1,563 s each on 16 vCPUs (AMD EPYC).", "r²SCAN relaxation in our DFT code (297 atoms): 1,070 s on 16 vCPUs (AMD EPYC).", "r²SCAN single point in our DFT code (297 atoms): 738 s on 60 vCPUs (Intel Xeon)."]}